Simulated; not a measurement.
{"formula": "PbSe", "space_group": "Fm-3m", "property": "pair of antisites", "of": {"defect": "Pb and Se on each other's sites", "charge": 0}, "method": {"name": "r²SCAN+rVV10 supercell, relaxed in a fixed cell", "program": "dft", "known_error": "It wasn't checked against measurement; in our tests larger cells changed it by up to 0.52 eV, and may change it by more where the two atoms aren't neighbours or leave their sites."}, "notes": ["Two nearby atoms of unlike elements, from among Pb and Se, were exchanged in a supercell of 64 atoms that repeats every 12.3 Å, and all atoms were relaxed in the fixed cell.", "Only the neutral defect was calculated, though in a crystal with a gap a charged one may cost less.", "The values leave out spin–orbit coupling.", "The remaining notes are on the crystal's structure and ground state.", "Without spin–orbit coupling, the gap in r²SCAN+rVV10 of a compound of Pb, Bi or Po can be far wider than the real one, as it is in PbTe and Bi₂Te₃.", "With spin–orbit coupling a gap in r²SCAN+rVV10 is usually too narrow, so it needn't be nearer the real one than the gap without."], "structure": {"cell": {"a": 6.14}, "sites": [["Pb", "4a", 0, 0, 0], ["Se", "4b", 0.5, 0.5, 0.5]], "relaxed_in": "r²SCAN+rVV10", "starting_structure": "a calculated one from the Materials Project"}, "values": {"energy_to_exchange_two_nearby_atoms_eV": 3.96}, "ground_state": {"method": "r²SCAN+rVV10", "program": "dft", "energy_above_hull_meV_per_atom": 0, "magnetic_order": "none"}, "notes_on_the_results": {"notes": ["The pair is Pb–Se (3.07 Å), whose exchange takes 3.96 eV.", "The mean distance to the atoms that were nearest to each site goes from 3.07 to 3.14 Å with Se on Pb's site (5 Se and 1 Pb, which end at 2.60 to 3.51 Å) and from 3.07 to 3.12 Å with Pb on Se's site (1 Se and 5 Pb, which end at 2.60 to 3.37 Å). Those atoms are each site's nearest before the swap, and needn't be so afterwards. The only distance that shortens by 0.4 Å or more, to under 3.6 Å, is Pb–Se, from 3.07 to 2.60 Å.", "The crystal's gap in r²SCAN+rVV10 is 0.56 eV, and the swap leaves no level deep in it, and no free electrons or holes.", "The final run's finer k-points raised the swap's energy by 0.41 eV, which is included. A learned potential (PET-OMat) gave DFT its first guess, and found no other low minimum by pushing the atoms around this pair, leaving aside any in which it goes back. The relaxation kept any symmetry that the pair has, which may be all that stops its atoms from going back.", "The remaining notes are on the crystal's structure and ground state.", "The crystal's relaxation began in space group Pnma with 8 atoms in the primitive cell, and ended within 0.03 Å of the higher symmetry of space group Fm-3m.", "An estimate puts this formula's other structure higher. It rests on a stored DFT result in the DFT code's r²SCAN+rVV10."]}, "run_times": {"this_property": ["The learned potential PET-OMat, relaxations of a supercell with an antisite pair (64 atoms, 1 defect position): 44 s on 16 vCPUs (AMD EPYC).", "r²SCAN+rVV10 relaxation in a fixed cell, 2 runs (64 atoms, 2×2×2 k-mesh): 69 s (4 steps) and 74 s (5 steps) on 16 vCPUs.", "r²SCAN+rVV10 single point, 3 runs (64 atoms): from 80 s (3×3×3 k-mesh) to 2.3 min (2×2×2 k-mesh, spin-polarised) on 16 vCPUs, summing to 5.2 min.", "r²SCAN+rVV10 single point, 2 runs (2 atoms): 4 s (256 k-points) and 5 s (864 k-points) on 4 vCPUs (AMD EPYC).", "Together these used 2.2 vCPU-hours.", "Its runs, timed or not, include those on the perfect crystal."]}}